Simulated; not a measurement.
{"formula": "HfIrGa2", "space_group": "Cmcm", "property": "electric field gradients and quadrupole couplings", "method": {"name": "r²SCAN", "program": "dft", "known_error": "These runs use's own PAW data, which differ from the ground state's."}, "notes": ["The gradients are for atoms at rest. Vzz is the tensor's principal value of largest size. A coupling is the size of eQVzz/h, for the isotope's tabulated quadrupole moment Q (Stone, IAEA, INDC(NDS)-0833, 2021).", "Spin–orbit coupling is left out, which can move the gradients at and beside Hf and Ir. In our tests it moved some heavy elements' by next to nothing, and Bi's in Bi₂Se₃ by over half."], "caution": "Some of these results are doubtful; see the notes after them.", "structure": {"cell": {"a": 4.208, "b": 9.636, "c": 6.463}, "sites": [["Hf", "4c", 0, 0.0851, 0.25], ["Ir", "4c", 0, 0.7976, 0.25], ["Ga", "8f", 0, 0.3708, 0.0485]], "relaxed_in": "r²SCAN", "starting_structure": "a calculated one from the Alexandria database"}, "values": {"sites": {"Hf": {"Vzz_1e21_V_per_m2": -21.4, "asymmetry": 0.58, "isotope": "177Hf", "quadrupole_coupling_size_MHz": 1747, "highest_NQR_line_MHz": 361}, "Ir": {"Vzz_1e21_V_per_m2": 17.5, "asymmetry": 0.56, "Vzz_axis": "along c", "isotope": "191Ir", "quadrupole_coupling_size_MHz": 345, "highest_NQR_line_MHz": 181}, "Ga": {"Vzz_1e21_V_per_m2": 3.84, "asymmetry": 0.14, "isotope": "69Ga", "quadrupole_coupling_size_MHz": 15.9, "highest_NQR_line_MHz": 7.96}}}, "ground_state": {"method": "r²SCAN", "program": "dft", "energy_above_hull_meV_per_atom": 49, "magnetic_order": "none"}, "notes_on_the_results": {"notes": ["By Löwdin's projections in the DFT code, Ir's d orbitals hold 8.06 electrons, and dxy + dx²−y² − (dxz + dyz)/2 − dz² is +0.02, with z along the axis of Vzz. These counts move charge from anions to cations, so they compare only between sites with like neighbours, and to about 0.03 electron. A positive imbalance makes Vzz more positive, but uneven p orbitals, which aren't counted, often outweigh it.", "The gradient at Ir is less sure than the known error says.", "At Hf and Ga, a coarser mesh of k-points may change the gradient by up to a quarter, or by 0.04 × 10²¹ V/m² where it is small.", "The remaining notes are on the crystal's structure and ground state.", "The crystal lies 49 meV per atom above another structure of this formula, one built by analogy with a form of HfRhGa₂, in space group I4mm."]}, "run_times": {"this_property": ["r²SCAN single point with electric field gradients (8 atoms, 3,240 k-points): 1.9 min on 4 vCPUs (Intel Xeon).", "r²SCAN single point with electric field gradients on a coarser k-mesh as a check (8 atoms, 1,350 k-points): 26 s on 4 vCPUs (Intel Xeon).", "r²SCAN single point (8 atoms, 750 k-points): 38 s on 4 vCPUs (AMD EPYC).", "Together these used 12 vCPU-minutes."]}}